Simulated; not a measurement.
{"formula": "Sc3Hf3TiN8", "space_group": "R-3m", "property": "relaxed structure and formation energy", "method": {"name": "r²SCAN", "program": "dft", "known_error": "On compounds other than oxides and halides in our tests, it missed measured formation enthalpies by 0.06 eV per atom and volumes by 1.6% on average. Its competing phases and elements may have used any of our builds. Put on one zero, their energies agreed within 0.13 meV per atom in nine of ten, but about one magnetic run in fifty ended in another state."}, "notes": ["A learned potential took the relaxation's first steps, and DFT finished it. No distortion of lower symmetry was looked for, except any that an order of spins or orbitals brings, so the crystal may be unstable against one.", "The values with spin–orbit coupling rest on a further run, with no atom moved. All the others leave it out.", "The hull is built from a list of measured and predicted phases of these elements, in the same method. Most of those were relaxed by a learned potential and then loosely by DFT, which in a few left the potential's cell as it was.", "In our tests the cohesive energies of 22 transition metals missed by 0.4 eV per atom on average, and a compound carries its elements' errors in proportion.", "The states at the Fermi level are averaged over about 0.1 eV.", "A label such as N1 counts that element's sites, in the structure's order.", "The formation energy is relative to hcp Sc (ferromagnetic in r²SCAN, unlike the real metal; the moments lower that metal by about 40 meV per Sc atom), hcp Hf, ω-Ti (lower in r²SCAN than its usual form) and N₂ molecules.", "Our list of phases has no other structure of this formula, so none was compared."], "structure": {"cell": {"a": 6.297, "c": 15.493}, "sites": [["Sc", "9d", 0.5, 0, 0.5], ["Hf", "9e", 0.5, 0, 0], ["Ti", "3a", 0, 0, 0], ["N", "6c", 0, 0, 0.2513], ["N", "18h", 0.1581, 0.8419, 0.0762]], "relaxed_in": "r²SCAN", "before_relaxation": {"source": "a calculated one from the Alexandria database", "space_group": "R-3m", "cell": {"a": 6.319, "c": 15.557}, "sites": [["Sc", "9d", 0.5, 0, 0.5], ["Hf", "9e", 0.5, 0, 0], ["Ti", "3a", 0, 0, 0], ["N", "6c", 0, 0, 0.2514], ["N", "18h", 0.1587, 0.8413, 0.0763]]}}, "values": {"formation_energy_eV_per_atom": -1.972, "energy_above_hull_meV_per_atom": 47, "cohesive_energy_eV_per_atom": 6.92, "band_gap_eV": 0.0, "states_at_fermi_level_per_eV_per_atom": 0.11, "unenhanced_sommerfeld_coefficient_mJ_per_K2_per_mol_of_atoms": 0.27, "density_g_per_cm3": 7.77, "volume_Å3_per_atom": 11.82, "magnetic_order": "none", "formation_energy_with_spin_orbit_eV_per_atom": -1.971, "band_gap_with_spin_orbit_eV": 0.0, "states_at_fermi_level_with_spin_orbit_per_eV_per_atom": 0.11, "dimensions_of_bonding": 3, "is_polar": false, "nearest_neighbours_Å": {"Ti–N": 2.09, "Hf–N": 2.21, "Sc–N": 2.24}, "neighbours": {"Sc": "6 N (2 at 2.24 and 4 at 2.26 Å), 4 Sc at 3.15 Å, 4 Hf at 3.16 Å and 2 Ti at 3.16 Å [ScN₆ octahedron, angles 83 to 97°]", "Hf": "6 N (4 at 2.21 and 2 at 2.22 Å), 4 Hf at 3.15 Å, 2 Ti at 3.15 Å and 4 Sc at 3.16 Å [HfN₆ octahedron, angles 83 to 97°]", "Ti": "6 N at 2.09 Å, 6 Hf at 3.15 Å and 6 Sc at 3.16 Å [TiN₆ octahedron]", "N1": "3 Hf at 2.22 Å and 3 Sc at 2.24 Å", "N2": "1 Ti at 2.09 Å, 2 Hf at 2.21 Å and 2 Sc at 2.26 Å"}, "lowest_mixture_of_other_formulas": [{"formula": "Sc5HfN6", "space_group": "C2/m", "share_of_atoms": 0.48, "formation_energy_eV_per_atom": -2.196, "structure_is_from": "Alexandria"}, {"formula": "Hf3N4", "space_group": "Pnma", "share_of_atoms": 0.373, "formation_energy_eV_per_atom": -1.873, "structure_is_from": "the Materials Project"}, {"formula": "Ti8N9", "space_group": "P-1", "share_of_atoms": 0.142, "formation_energy_eV_per_atom": -1.872, "structure_is_from": "our own calculations"}, {"formula": "N2", "space_group": "Pa-3", "share_of_atoms": 0.005, "formation_energy_eV_per_atom": -0.016, "structure_is_from": "the Materials Project"}], "energy_above_that_mixture_meV_per_atom": 47}, "notes_on_the_results": {"notes": ["Through its 6 N, Sc shares edges with 4 Sc, 4 Hf and 2 Ti, and corners with 6 Hf. Through its 6 N, Hf shares edges with 4 Sc, 4 Hf and 2 Ti, and corners with 6 Sc. Through its 6 N, Ti shares edges with 6 Sc and 6 Hf.", "No lower state came from starting with parallel spins."]}, "run_times": {"relaxation_and_ground_state": ["The learned potential PET-MAD, first guess at the structure, which DFT may not use (15 atoms): 12 s on 4 vCPUs (AMD EPYC).", "r²SCAN single point, 5 runs (15 atoms): from 13 s (6×6×6 k-mesh, light settings) to 27 s (8×8×8 k-mesh) on 4 vCPUs, summing to 93 s.", "r²SCAN relaxation (15 atoms, 6×6×6 k-mesh, 6 steps): 9 s on 16 vCPUs (AMD EPYC).", "r²SCAN single point with band energies (15 atoms, 320 k-points, bands at 162 k-points): 18 s on 16 vCPUs (AMD EPYC).", "r²SCAN single point with density of states (15 atoms, 5×5×5 k-mesh, 10×10×10 k-mesh for the density of states): 12 s on 16 vCPUs (AMD EPYC).", "r²SCAN+SOC single point with density of states (15 atoms, 5×5×5 k-mesh, 10×10×10 k-mesh for the density of states): 25 s on 16 vCPUs (AMD EPYC).", "Together these used 24 vCPU-minutes."]}}